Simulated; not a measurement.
{"formula": "Ca3Rh2Ga3", "space_group": "Pnma", "property": "vacancy", "of": {"defect": "Ca vacancy", "site": ["Ca", "4c", 0.1994, 0.25, 0.1187], "charge": 0}, "method": {"name": "r²SCAN supercell, relaxed in a fixed cell", "program": "dft", "known_error": "In 25 pure metals the vacancy's energy was 0.3 eV from the measured one on average and up to 1.1 eV off; no alloy or metallic compound was checked, and of magnetic compounds only two oxides, whose O vacancies were 0.3 and 0.9 eV too high."}, "notes": ["It is in a supercell of 64 atoms that repeats every 9.9 Å.", "In the compound the chemical potential of Ca is at most its element's, and wherever it is lower, the vacancy costs less by as much.", "An element's sites are numbered in the order in which the structure lists them."], "values": {"formation_energy_with_its_atom_put_in_its_element_eV": 2.01, "the_same_with_no_atom_moved_eV": 2.58, "element_as": "fcc Ca (space group Fm-3m)", "change_of_net_moment_muB": 0.0}, "structure": {"cell": {"a": 8.059, "b": 14.789, "c": 5.835}, "sites": [["Ca", "4c", 0.1994, 0.25, 0.1187], ["Ca", "8d", 0.0475, 0.1085, 0.6162], ["Rh", "8d", 0.1082, 0.5956, 0.8987], ["Ga", "4c", 0.3555, 0.25, 0.5773], ["Ga", "8d", 0.1801, 0.0404, 0.1283]], "relaxed_in": "r²SCAN", "starting_structure": "a calculated one from the Materials Project"}, "ground_state": {"method": "r²SCAN", "program": "dft", "energy_above_hull_meV_per_atom": 11, "magnetic_order": "none"}, "notes_on_the_results": {"notes": ["Of the sites that DFT relaxed, the cheapest is Ca1.", "Relaxing moves the nearest atoms: 5 Ga by between 0.63 Å inwards and 0.13 Å outwards; 4 Rh by 0.08 Å outwards on average.", "A learned potential (PET-OMat) gave DFT its first guesses, and found no other low minimum by pushing the atoms around this vacancy. From the undistorted crystal, DFT reached the same energy. Also relaxed: Ca2, 0.40 eV higher (its largest move is Ca's 0.22 Å). That comparison is only on the relaxation's coarser k-points."]}, "run_times": {"this_property": ["The learned potential PET-OMat, relaxations of a supercell with a vacancy (63 atoms, 2 defect positions): 47 s on 16 vCPUs (AMD EPYC).", "r²SCAN relaxation in a fixed cell, 4 runs (16 k-points): from 83 s (63 atoms, 5 steps) to 2.9 min (63 atoms, 6 steps) on 16 vCPUs (Intel Xeon), summing to 7.9 min.", "r²SCAN single point, 10 runs: from 66 s (32 atoms, 216 k-points) to 7.9 min (63 atoms, 16 k-points, spin-polarised) on 16 vCPUs (Intel Xeon), summing to 44 min.", "r²SCAN single point (32 atoms, 32 k-points): 82 s on 4 vCPUs (Intel Xeon).", "Together these used 14 vCPU-hours.", "Its runs, timed or not, include those on the perfect crystal, but not any shared ones behind its element's energy."]}}